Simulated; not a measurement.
{"formula": "Cd4Te3Se", "space_group": "Pmm2", "property": "lattice thermal conductivity", "of": {"temperature_K": 600}, "method": {"name": "the phonons' Boltzmann equation with three-phonon, four-phonon and isotope scattering, and wave-like tunnelling between branches, on forces from r²SCAN+rVV10", "program": "The DFT code, phono3py 4.13 and FourPhonon 1.3, with our own scripts for the force constants", "known_error": "In our tests near 300 K, some in PBEsol, crystals that were too anharmonic for this method or had imaginary modes came out at 0.3 to 4 times the measured value."}, "notes": ["Te and Se are ordered here on sites with like surroundings, over which a real sample may mix them at random. The conductivity is the ordered model's. Scattering by disorder is left out, so the disordered alloy's may be several times lower, above all where it mixes unlike masses.", "Wavevectors q are in the reciprocal axes of the conventional cell.", "The values leave out spin–orbit coupling.", "The remaining notes are on the crystal's structure and ground state.", "Without spin–orbit coupling, a narrow gap in r²SCAN+rVV10 of a compound of Sb, Te, Hg or Tl can be too wide as well as too narrow.", "With spin–orbit coupling a gap in r²SCAN+rVV10 is usually too narrow, so it needn't be nearer the real one than the gap without."], "caution": "Some of these results are doubtful; see the notes after them.", "structure": {"cell": {"a": 4.538, "b": 9.084, "c": 6.394}, "sites": [["Cd", "1a", 0, 0, 0], ["Cd", "1b", 0, 0.5, 0.0353], ["Cd", "2h", 0.5, 0.2618, 0.5], ["Te", "1c", 0.5, 0, 0.2603], ["Te", "2g", 0, 0.2581, 0.7595], ["Se", "1d", 0.5, 0.5, 0.2581]], "relaxed_in": "r²SCAN+rVV10", "starting_structure": "a calculated one from the Materials Project"}, "values": {"conductivity_W_per_m_K": null}, "ground_state": {"method": "r²SCAN+rVV10", "program": "dft", "energy_above_hull_meV_per_atom": 8, "magnetic_order": "none"}, "notes_on_the_results": {"notes": ["The conductivity isn't settled, since in displacements as large as thermal motion's at 600 K the cubic forces are 33.7% of the harmonic ones, and we trust force constants of the lattice at rest only up to 30%. Its phonons' widths are on average 7.9% of their frequencies. The fitted force constants give no imaginary phonon.", "The solution itself came to 1.56 W/(m K), as a mean over directions. That and the figures below may be far off, and count as no values. In our tests, crystals that were too anharmonic mostly came out at 0.4 to 0.9 times their measured conductivities, but CuI at 4 times. The force constants were fitted to the forces in 178 randomly displaced supercells, with Born charges found by perturbation theory with r²SCAN.", "By direction, the solution came to 1.65 W/(m K) along a, 1.49 along b and 1.55 along c.", "The heat capacity is 1.25 MJ/(m³ K). In displacements as large as classical thermal motion's, the cubic forces are 34% of the harmonic ones. The strongest bonds set that figure, which says little of a loosely held atom. Over all the modes, most of which carry little heat, the phonons' widths are on average 7.9% of their frequencies, and would be 4.7% without four-phonon scattering. Four-phonon collisions make 41% of the scattering of those that carry the heat.", "Half of the heat is carried by phonons below 22 cm⁻¹, and nine tenths below 62, in a spectrum that reaches 188. Half is carried by free paths of over 61 nm, in modes that hold 0.57% of the heat capacity. Half is carried by phonons that are faster than 1.7 km/s, and half by those that live longer than 33 ps. These medians follow whichever modes still carry the heat, so more scattering can raise them.", "By frequency, in steps of 10 cm⁻¹ from zero, the shares of the heat are 11, 35, 26, 8, 6, 4, 2, 2 and 2%, with 4% above 90. By branch, counted from the lowest at each wavevector, the first 6 carry 24, 28, 22, 2, 2 and 2%, and the other 18 together 19%.", "These are the 8 modes with the largest shares of the heat on this mesh of 1,155 wavevectors, each with its number of equivalent wavevectors, its frequency, speed and lifetime, and their joint share: branch 3 at q = (1/15, 0, 0), ×2, 17 cm⁻¹, 3.3 km/s, 120 ps, 4.8%; branch 3 at q = (1/15, 1/7, 0), ×4, 23 cm⁻¹, 3.1 km/s, 52 ps, 3.1%; branch 3 at q = (0, 1/7, 0), ×2, 17 cm⁻¹, 3.3 km/s, 74 ps, 3.0%; branch 3 at q = (0, 0, 1/11), ×2, 15 cm⁻¹, 3.1 km/s, 83 ps, 2.6%; branch 3 at q = (1/15, 0, 1/11), ×4, 24 cm⁻¹, 3.5 km/s, 33 ps, 2.4%; branch 2 at q = (1/15, 0, 0), ×2, 10 cm⁻¹, 1.9 km/s, 170 ps, 2.1%; branch 1 at q = (0, 0, 1/11), ×2, 8 cm⁻¹, 1.7 km/s, 220 ps, 2.1%; branch 2 at q = (1/15, 1/7, 1/11), ×8, 16 cm⁻¹, 1.9 km/s, 54 ps, 2.0%. The modes nearest Γ also stand for the longer waves that the mesh misses, so their shares, and those of the lowest frequencies, depend on the mesh. The four-phonon rates are sampled at random, so the lifetime and share of a mode that is scattered mostly that way can be far off.", "It would be 82% higher without four-phonon scattering, the same with one isotope of each element, and the same by relaxation times, which treat every collision as resisting the flow. The rise without four-phonon scattering is more than those collisions' share suggests, partly since it rests on modes with little other scattering, which are sampled coarsely. Tunnelling between modes gives 9% of it, or 0.14 W/(m K), which is left out of the shares of the heat above. Tunnelling isn't calculated again for any figure in grains, with one isotope or without four-phonon scattering. Our own correction for the longest sound waves, which phono3py's mesh samples poorly, gives 13% of the conductivity. In grains of 100 nm, whose walls scatter every phonon, it is 1.01 W/(m K), or 65% as much.", "At 600 K its phonons are strongly damped. Heat then also shifts their frequencies, which is left out, and can change the value by a third or more.", "A separate calculation of its harmonic spectrum, by frozen waves, found no imaginary mode at its own wavevectors."]}, "run_times": {"this_property": ["Drawing of randomly displaced supercells: 1 s on 4 vCPUs (Intel Xeon).", "r²SCAN+rVV10 single point, 174 runs: from 7 s (24 atoms, 12 k-points) to 52 s (40 atoms, 8 k-points) on 16 vCPUs (AMD EPYC), summing to 46 min.", "r²SCAN+rVV10 single point, 8 runs (24 atoms, 8 k-points): 14 to 32 s each on 4 vCPUs (AMD EPYC), summing to 3.5 min.", "r²SCAN DFPT permittivity and Born charges with their ground state (8 atoms, 96 k-points, 576-point k-mesh for the density and further k-points of its own for the field's response): 66 s on 16 vCPUs (AMD EPYC).", "phono3py and FourPhonon, phonon Boltzmann transport with three-phonon scattering and randomly sampled four-phonon processes, after a fit of force constants to given forces (8 atoms, 1,155 three-phonon q-points): 2.8 min on 16 vCPUs (AMD EPYC).", "Together these used 14 vCPU-hours."]}}